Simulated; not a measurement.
{"fragment": "CHCHC", "formula": "C3H2", "face": "NiSi(010)", "about": "Part of a network of reactions for the thermal atomic layer deposition of NiSi on itself. The slab was cut from the crystal at rev-vdW-DF2's lattice (a = 5.156, b = 3.364, c = 5.600 Å), and is 6.7 Å thick, with its lowest 40% of atoms held and Ni and Si outermost. In rev-vdW-DF2 its surface energy is 16% above that of the lowest face that was tried, (111), at chemical potentials midway between those of the film's equilibria with its two neighbouring solids. In rev-vdW-DF2's tests of this slab with Cl, CO and an adatom, a finer k-mesh than the energies' moved an energy of adsorption by up to 0.01 eV (0.9%), a wider cell (where the site was the same) by 0.05 eV (3.9%), and more held layers by 0.03 eV (2.3%), where the percentages are of those energies' mean size. Large adsorbates in the wide cell also shift the top atoms sideways, by up to 0.5 Å, which those tests don't cover. ", "method": "Plane-wave PAW DFT. rev-vdW-DF2 made the structures and vibrations, from starts that learned potentials proposed, and r²SCAN+rVV10, optB88-vdW and RPBE are single points on those structures. optB88-vdW is close kin to rev-vdW-DF2, so their agreement shows little, and RPBE has no dispersion, so it binds large fragments too weakly. A star marks what is adsorbed. Each fragment is alone in its cell on a clean face, where a film that grows is crowded and rough. Energies are electronic, with no zero-point energy unless they say so. The slab is Ni40Si40, with its lowest 32 atoms held, in a cell of 1.16 nm² by 22.5 Å, with a dipole correction. Its k-mesh is 2×2 shifted for structures and 3×3 shifted for energies, which are extrapolated from a Gaussian smearing of 0.2 eV. Each energy had a search for lower electronic states. rev-vdW-DF2's also tested for a magnet, and the other methods have spin only where it found one. Free molecules and solids were relaxed in rev-vdW-DF2 too, in cells and meshes of their own, and each method has one cutoff for them and the slab. Atoms count as bonded within 1.22 times the sum of their covalent radii plus 0.1 Å, and hollows of different stacking aren't told apart. Wavenumbers are with the slab held still, so by the reduced mass the stretch of a bond to one of its atoms is too low, by up to about half where that atom is much the lighter.", "search": "The learned potential PET-MAD relaxed 112 starts, which were made by docking it at random sites. It then tried 64 changes to the lowest. Another learned potential relaxed 144 more starts. DFT relaxed 2 of the proposed structures.", "known_errors": ["Against 9 binding energies of H, O and small molecules on Ru, Rh and Ir, derived from measurements, the mean absolute error was 0.33 eV (29% of the mean size) in rev-vdW-DF2, 0.49 (43%) in r²SCAN+rVV10, 0.33 (29%) in optB88-vdW and 0.29 (25%) in RPBE. In rev-vdW-DF2, all of them were too strong. RPBE's error is mostly that of NH₃ and two alkanes, which it binds too weakly or not at all. In rev-vdW-DF2, 7 differences between them of over 0.2 eV (0.61 on average) were 25% off, and 100% had the right sign. So rev-vdW-DF2 missed our pass mark (0.2 eV and 25%, with differences under 50% off and 85% right in sign). Trends between faces are barely tested. No measured case had a halogen, a precursor or a large ligand, or was on Mo or a compound.", "A random 75 early fragments were searched again, about three times as hard and from another seed. In rev-vdW-DF2 that found a state over 0.1 eV lower (3% of a mean formation energy) in 6 of them, by at most 0.8 eV. The larger ones among them had had about 50 to 65 starts on PET-MAD, where later ones have 112."], "first_starts_that_became_something_else_on_PET-MAD": {"cyclo[CCHCH]*": 4}, "formation_energy_eV": {"reaction": "3 CH4(g) → CHCHC* + 5 H2(g)", "rev-vdW-DF2": 3.05, "r²SCAN+rVV10": 3.27, "optB88-vdW": 3.06, "RPBE": 4.05, "range": "1.00 eV, 30% of their mean size (0.22 eV without RPBE)", "signs": "agree"}, "in_rev-vdW-DF2": {"bonded": "C to 1 Ni and 2 Si; C to 1 Ni; C to 1 Ni and 1 Si", "bonds_to_the_slab_Å": {"C1–Si(s)": [1.9, 1.9], "C1–Ni(s)": [2.18], "C2–Ni(s)": [2.11], "C4–Si(s)": [1.87], "C4–Ni(s)": [2.14]}, "own_bonds_Å": {"C1–C2": 1.44, "C2–H3": 1.1, "C2–C4": 1.45, "C4–H5": 1.1}, "bader_charge_e": -2.19, "bader_charges_e": {"C1": -1.4, "C2": -0.08, "H3": 0.05, "C4": -0.81, "H5": 0.05}, "work_function_eV": {"clean": 5.01, "with_it": 4.67}, "d_band_centre_of_the_bonded_atoms_when_clean_eV": -1.77, "largest_move_of_a_slab_atom_Å": 0.2, "wavenumbers_cm-1": "273 289 352 437 465 578 706 729 824 1003 1172 1198 1320 2986 3008", "poses_and_their_eV_above_it_on_the_structures_mesh": [["C to 1 Ni and 2 Si; C to 1 Ni; C to 1 Ni and 1 Si", 0.0], ["C to 1 Ni and 2 Si; C to 1 Ni; C to 2 Si", 0.58]], "structure_Å": "C1 0.00 0.00 0.83; C2 0.92 0.81 1.57; H3 1.47 0.34 2.40; C4 1.10 2.25 1.44; H5 1.56 2.73 2.31; Si(s) 0.43 -1.73 0.17; Si(s) -1.49 0.80 -0.05; Ni(s) 1.98 0.03 -0.08; Si(s) 0.47 3.36 0.07; Ni(s) 2.65 2.47 -0.01"}, "run_times": ["a search for a fragment's poses with the learned potential PET-MAD (85 atoms): 496 s on 16 vCPUs (AMD EPYC).", "relaxations with a learned potential, and not DFT (85 atoms): 24 s on one shared H100.", "rev-vdW-DF2 relaxation of a slab, 3 runs (80 to 85 atoms): 40 to 79 s each on 16 vCPUs (AMD EPYC, Intel Xeon).", "rev-vdW-DF2 single point on a slab, with a search for lower electronic states, 3 runs (80 to 85 atoms): 25 to 288 s each on 16 vCPUs (AMD EPYC, Intel Xeon).", "r²SCAN+rVV10 single point on a slab, with a search for lower electronic states, 2 runs (80 to 85 atoms): 243 to 359 s each on 16 vCPUs (Intel Xeon).", "optB88-vdW single point on a slab, with a search for lower electronic states, 2 runs (80 to 85 atoms): 37 to 48 s each on 16 vCPUs (AMD EPYC, Intel Xeon).", "RPBE single point on a slab, with a search for lower electronic states, 2 runs (80 to 85 atoms): 28 to 57 s each on 16 vCPUs (AMD EPYC).", "rev-vdW-DF2 force constants of an adsorbate by finite differences in the DFT code (85 atoms): 354 s on 16 vCPUs (AMD EPYC)."]}